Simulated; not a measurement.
{"formula": "LaV3O9", "space_group": "P2_1/m", "property": "Bader charges", "method": {"name": "r²SCAN, with Bader's analysis of the density", "program": "our DFT code", "known_error": "In our tests on over 100 crystals, our DFT code's and VASP's mean charges of an element differed by 0.01 e in the median, and by about 0.3 e at most, in perchlorates, where our DFT code's match a calculation with all the electrons."}, "notes": ["Sites are numbered by element in the order of the structure's list, and are given only where an element's atoms differ by 0.05 e or more.", "A Bader charge is not an oxidation state: in a salt it's usually smaller, and in an alloy it also counts how the atoms share the space.", "Our own script averages the atoms' charges, and gives any maximum of the density on a bond between two like atoms of a non-metal or metalloid to those atoms.", "The remaining notes are on the crystal's structure and ground state.", "In our tests on thirteen oxides of pentavalent V, the gap in r²SCAN was from 13% narrower than the measured one to 30% wider, and more often wider."], "structure": {"cell": {"a": 4.973, "b": 9.49, "c": 7.44, "beta": 100.25}, "sites": [["La", "2e", 0.0787, 0.25, 0.0011], ["V", "2e", 0.7359, 0.25, 0.3488], ["V", "4f", 0.4439, 0.5725, 0.3011], ["O", "2e", 0.0656, 0.25, 0.3534], ["O", "2e", 0.6143, 0.25, 0.125], ["O", "2e", 0.7168, 0.25, 0.723], ["O", "4f", 0.2225, 0.009, 0.1443], ["O", "4f", 0.2821, 0.1097, 0.7816], ["O", "4f", 0.3881, 0.5925, 0.5598]], "relaxed_in": "r²SCAN", "starting_structure": "a calculated one from the Materials Project"}, "values": {"mean_charges_e": {"La": 2.31, "V": 2.28, "O": -1.02}, "charges_of_unlike_sites_e": {"O1": -0.93, "O2": -1.02, "O3": -1.15, "O4": -0.96, "O5": -0.91, "O6": -1.15}, "mean_basin_volumes_Å3": {"La": 17.9, "V": 7.2, "O": 14.8}}, "ground_state": {"method": "r²SCAN", "program": "our DFT code", "energy_above_hull_meV_per_atom": 14, "magnetic_order": "none"}, "run_times": {"this_property": ["Our DFT code, r²SCAN single point with Bader charges (26 atoms, 120 k-points): 14 s on 16 vCPUs (AMD EPYC)."]}}